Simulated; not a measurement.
{"formula": "Ba5Ta4O15", "space_group": "P-3m1", "property": "surface energy and band edges", "of": {"face": "(0 0 0 1)", "termination": "Ba, with 3 O at 0.55 Å beneath it as cut"}, "method": {"name": "r²SCAN on a slab, with HSE06 for the band edges that are marked so", "program": "dft", "known_error": "In our tests on ten faces, ionisation energies were on average 0.4 eV off in HSE06 and 0.8 in r²SCAN, and up to 1.1 and 1.7 too low (MgO), and seven faces' affinities 0.3 and 0.4 eV off on average, and up to 0.9 and 1.2; the surface energy is untested."}, "notes": ["The band edges are the crystal's own, and leave out the face's states in the gap.", "The cut breaks 20.6 Ba–O (2.75 Å) bonds per nm², for the two new faces together.", "The slab is bare and stoichiometric. A learned potential (PET-OMat) chose its cut and starting positions, from which r²SCAN relaxed it, with its middle held. A reconstruction may have been missed.", "The remaining notes are on the crystal's structure and ground state.", "In a wide-gap oxide of Ti, V, Nb, Ta, Mo or W, the gap in r²SCAN is typically 0 to 15% below the measured edge of absorption, by our tests.", "With spin–orbit coupling a gap in r²SCAN is usually too narrow, so it needn't be nearer the real one than the gap without."], "values": {"surface_energy_J_per_m2": 0.69, "ionisation_energy_eV": 5.12, "electron_affinity_eV": 1.5, "ionisation_energy_hse06_eV": 5.84, "electron_affinity_hse06_eV": 1.29, "gap_at_face_eV": 3.48, "filled_surface_states_above_valence_top_eV": 0.14, "tensile_surface_stress_averaged_over_directions_N_per_m": 0.1, "outer_atoms_move_out_from_slab_middle_A": {"Ba": -0.24}}, "structure": {"cell": {"a": 5.8, "c": 11.849}, "sites": [["Ba", "1a", 0, 0, 0], ["Ba", "2d", "1/3", "2/3", 0.2114], ["Ba", "2d", "1/3", "2/3", 0.5679], ["Ta", "2c", 0, 0, 0.3137], ["Ta", "2d", "1/3", "2/3", 0.8962], ["O", "3e", 0.5, 0, 0], ["O", "6i", 0.1633, 0.8367, 0.3859], ["O", "6i", 0.1689, 0.8311, 0.8093]], "relaxed_in": "r²SCAN", "starting_structure": "a measured one from the Crystallography Open Database", "slab": {"atoms": 48, "thickness_A": 23.7, "surface_cell": {"a": 5.8, "b": 5.8, "gamma": 120.0}}}, "ground_state": {"method": "r²SCAN", "program": "dft", "energy_above_hull_meV_per_atom": 0, "magnetic_order": "none"}, "notes_on_the_results": {"notes": ["The values leave out spin–orbit coupling, which takes the crystal's gap from 3.62 to 3.51 eV, and can move both band edges."]}, "run_times": {"this_property": ["The learned potential PET-OMat, first guess at the structure, which DFT may not use (24 atoms): 11 s on 4 vCPUs (AMD EPYC).", "The learned potential PET-OMat, screening and relaxations of candidate slabs, 3 runs (at most 128 atoms): from 86 s (1 face) to 6.7 min (13 faces) on 16 vCPUs, summing to 10 min.", "r²SCAN relaxation in a fixed cell (24 atoms, 9 k-points, cell with vacuum, 5 steps): 45 s on 4 vCPUs (AMD EPYC).", "r²SCAN relaxation in a fixed cell, 7 runs (cell with vacuum): from 45 s (48 atoms, 9 k-points, 5 steps) to 26 min (120 atoms, 9 k-points, 8 steps) on 16 vCPUs (AMD EPYC), summing to 77 min.", "r²SCAN single point, 6 runs: from 8 s (24 atoms, 9 k-points, cell with vacuum) to 37 s (48 atoms, 16 k-points, cell with vacuum) on 4 vCPUs (AMD EPYC), summing to 1.8 min.", "r²SCAN single point, 11 runs (cell with vacuum): from 25 s (72 atoms, 3 k-points) to 4.4 min (120 atoms, 8 k-points) on 16 vCPUs (AMD EPYC), summing to 23 min.", "r²SCAN single point with band energies, 4 runs (cell with vacuum): from 20 s (48 atoms, 16 k-points, bands at 12 k-points) to 14 min (120 atoms, 8 k-points, bands at 18 k-points) on 16 vCPUs (AMD EPYC), summing to 40 min.", "r²SCAN single point with band energies (24 atoms, 36 k-points, bands at 1 k-point): 11 s on 4 vCPUs (AMD EPYC).", "HSE06 single point with band energies (24 atoms, 36 k-points, bands at 1 k-point): 46 s on 16 vCPUs (AMD EPYC).", "HSE06 single point, 4 runs (cell with vacuum): from 48 s (24 atoms, 9 k-points) to 81 min (72 atoms, 6 k-points) on 16 vCPUs (AMD EPYC), summing to 1.9 h.", "Together these used 72 vCPU-hours.", "These runs were for 4 cuts of its faces together."]}}